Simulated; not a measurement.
{"formula": "NaGdTe2", "space_group": "R-3m", "property": "refractive index and optical absorption", "method": {"name": "r²SCAN+rVV10 by independent particles, moved to HSE06's gap, without excitons, local fields, phonons or spin–orbit coupling", "program": "dft", "known_error": "We have no test on magnets, and in our tests on 54 other crystals with direct gaps over 1.2 eV, it missed the refractive index measured below the gap by 3% on average."}, "notes": ["In a magnet one shift for all transitions is crude, and those within an ion's own shell, which colour many such crystals, are missing. If p, d or f levels of Te form a band edge, spin–orbit coupling mixes them, which can brighten a weak or forbidden transition, though not one that parity forbids, and can shrink the spread between polarisations. r²SCAN+rVV10 misplaces the f levels of Gd, so the transitions from or to them are unreliable.", "The onsets share the error of HSE06's gap. In our tests on 150 semiconductors to which it gave 1 to 4 eV, HSE06 missed the measured gap by 0.3 eV on average, and was up to about 1 eV too narrow in ionic ones.", "The remaining notes are on the crystal's structure and ground state.", "The gap in r²SCAN+rVV10 is typically 20 to 30% too narrow, by our tests.", "With spin–orbit coupling a gap in r²SCAN+rVV10 is usually too narrow, so it needn't be nearer the real one than the gap without.", "r²SCAN+rVV10 can choose the wrong magnetic order, or give one to a crystal that really has none."], "caution": "Some of these results are doubtful; see the notes after them.", "structure": {"cell": {"a": 4.438, "c": 22.241}, "sites": [["Na", "3a", 0, 0, 0], ["Gd", "3b", 0, 0, 0.5], ["Te", "6c", 0, 0, 0.2459]], "relaxed_in": "r²SCAN+rVV10", "starting_structure": "a calculated one from the Alexandria database"}, "values": {"refractive_index_at_long_wavelengths": 2.64, "electronic_permittivity": 6.98, "refractive_index_at_589_nm": 3.06, "refractive_index_at_589_nm_by_polarisation": {"across c": 3.18, "along c": 2.8}, "birefringence_at_long_wavelengths": 0.182, "birefringence_at_589_nm": 0.414, "abbe_number": null, "onset_of_direct_absorption_at_1_per_μm_eV": 2.19, "onset_above_band_gap_eV": 0.38, "onset_of_direct_absorption_at_10_per_μm_eV": 2.78, "direct_absorption_at_589_nm_per_μm": 0.59, "efficiency_of_an_ideal_solar_cell_0.5_μm_thick_by_direct_absorption_percent": 15.8}, "ground_state": {"method": "r²SCAN+rVV10", "program": "dft", "energy_above_hull_meV_per_atom": 0, "magnetic_order": "antiferromagnetic"}, "notes_on_the_results": {"notes": ["Every transition is moved up by 0.31 eV, which makes the least direct gap 1.97 eV, as in HSE06. The band gap in HSE06 is 1.81 eV, and without phonons nothing is absorbed between the two.", "The transition across r²SCAN+rVV10's least direct gap is weak: its Kane energy 2|p|²/m is 0.27 eV, as a mean over polarisations (0.40 across c and 0.01 along c). That is summed over the 2 transitions within about 0.03 eV of the lowest. The first transition at that point whose mean Kane energy is 1 eV or more lies 0.86 eV higher.", "Some polarisation reaches 1 per μm at 2.03 eV, and at 2.50 eV all of them do, a spread of 0.46 eV. By axis, it is first reached at 2.14 eV across c and 2.49 eV along c.", "Up to 9 eV, the mean ε₂, smoothed by 0.1 eV, has peaks of 11 at 3.2 eV and 10 at 5.8 eV.", "Light of 589 nm lies above the direct gap, so the index there is the real part of a complex one, which we haven't tested and which can change fast with the wavelength. The mean index rises by 0.5471 from 656 to 486 nm, for an Abbe number of 3.8, which doesn't count, since the crystal absorbs at or near those wavelengths.", "Sunlight (AM1.5G) offers 19.4 mA/cm² above the band gap of 1.81 eV, of which a film 500 nm thick on a mirror, with no reflection at its front, absorbs 11.5 by direct transitions. With only the radiative loss of a perfect absorber with that gap, a film's efficiency would be 15.8%.", "The order of its spins splits polarisations that the given structure makes alike, so the spread of the onsets is unsure, and the birefringence may owe something to that order.", "Spin–orbit coupling, which is left out, narrows the band gap by an estimated 0.26 eV, and may move the onsets by as much. The absorption at 589 nm could then be much stronger."]}, "run_times": {"this_property": ["HSE06 single point with band energies (8 atoms, 36 k-points, bands at 3 k-points, spin-polarised): 29 s on 16 vCPUs (AMD EPYC).", "PBEsol+U single point (8 atoms, 12 k-points, spin-polarised): 4 s on 4 vCPUs (AMD EPYC).", "HSE06 single point (8 atoms, 36 k-points, spin-polarised): 24 s on 16 vCPUs (AMD EPYC).", "r²SCAN+rVV10 single point with independent-particle optics (8 atoms, 196 k-points, 128 bands, k·p interpolation between the k-points, spin-polarised): 67 s on 16 vCPUs (AMD EPYC).", "r²SCAN+rVV10 single point with independent-particle optics (8 atoms, 196 k-points, 1 k-point for the optics, 40 empty bands, spin-polarised): 41 s on 16 vCPUs (AMD EPYC).", "Together these used 43 vCPU-minutes."]}}